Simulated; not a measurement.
{"formula": "CaIrSn2", "space_group": "Cmcm", "property": "vacancy", "of": {"defect": "Sn vacancy", "charge": 0}, "method": {"name": "r²SCAN supercell, relaxed in a fixed cell", "program": "dft", "known_error": "In 25 pure metals the vacancy's energy was 0.3 eV from the measured one on average and up to 1.1 eV off; no alloy or metallic compound was checked, and of magnetic compounds only two oxides, whose O vacancies were 0.3 and 0.9 eV too high."}, "notes": ["It is in a supercell of 48 atoms that repeats every 10.9 Å.", "In the compound the chemical potential of Sn is at most its element's, and wherever it is lower, the vacancy costs less by as much.", "The values leave out spin–orbit coupling."], "caution": "Some of these results are doubtful; see the notes after them.", "values": {"formation_energy_with_its_atom_put_in_its_element_eV": 1.74, "the_same_with_no_atom_moved_eV": 2.24, "element_as": "grey Sn (space group Fd-3m)", "change_of_net_moment_muB": 0.0}, "structure": {"cell": {"a": 4.328, "b": 10.851, "c": 7.579}, "sites": [["Ca", "4c", 0, 0.0676, 0.25], ["Ir", "4c", 0, 0.7884, 0.25], ["Sn", "8f", 0, 0.3549, 0.0469]], "relaxed_in": "r²SCAN", "starting_structure": "a calculated one from the Materials Project"}, "ground_state": {"method": "r²SCAN", "program": "dft", "energy_above_hull_meV_per_atom": 0, "magnetic_order": "none"}, "notes_on_the_results": {"notes": ["The energy with no atom moved is rough, since it adds the gain by relaxing as found on the relaxation's coarser k-points.", "Relaxing moves the nearest atoms: 3 Ir by 0.16 Å outwards; 4 Sn by 0.01 to 0.21 Å inwards; 2 Ca by 0.18 Å inwards.", "The final run's finer k-points raised the vacancy's energy by 0.11 eV, which is included. A learned potential (PET-OMat) gave DFT its first guess, and found no other low minimum by pushing the atoms around this vacancy."]}, "run_times": {"this_property": ["The learned potential PET-OMat, relaxations of a supercell with a vacancy (47 atoms, 1 defect position): 25 s on 16 vCPUs (Intel Xeon).", "r²SCAN relaxation in a fixed cell, 2 runs (16 k-points, 4 steps): 60 s (47 atoms) and 77 s (48 atoms) on 16 vCPUs (Intel Xeon).", "r²SCAN single point, 4 runs (47 atoms): from 41 s (16 k-points) to 3.5 min (144 k-points) on 16 vCPUs (Intel Xeon), summing to 6.8 min.", "r²SCAN single point, 2 runs (8 atoms): 5 s (96 k-points) and 38 s (864 k-points) on 4 vCPUs.", "Together these used 2.6 vCPU-hours.", "Its runs, timed or not, include those on the perfect crystal, but not any shared ones behind its element's energy."]}}